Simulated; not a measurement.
{"formula": "Ba8In3", "space_group": "Pm-3m", "property": "relaxed structure and formation energy", "method": {"name": "r²SCAN", "program": "dft", "known_error": "On alloys and other crystals with few anions or none in our tests, it missed measured formation enthalpies by 0.05 eV per atom and volumes by 1.5% on average. Its competing phases and elements may have used any of our builds. Put on one zero, their energies agreed within 0.13 meV per atom in nine of ten, but about one magnetic run in fifty ended in another state."}, "notes": ["A learned potential took the relaxation's first steps, and DFT finished it. No distortion of lower symmetry was looked for, except any that an order of spins or orbitals brings, so the crystal may be unstable against one.", "The hull is built from a list of measured and predicted phases of these elements, in the same method. Most of those were relaxed by a learned potential and then loosely by DFT, which in a few left the potential's cell as it was.", "The states at the Fermi level are averaged over about 0.1 eV.", "The formation energy is relative to bcc Ba and tetragonal In."], "caution": "Some of these results are doubtful; see the notes after them.", "structure": {"cell": {"a": 8.453}, "sites": [["Ba", "8g", 0.2567, 0.2567, 0.2567], ["In", "3c", 0, 0.5, 0.5]], "relaxed_in": "r²SCAN", "before_relaxation": {"source": "a calculated one from the Alexandria database", "space_group": "Pm-3m", "cell": {"a": 8.481}, "sites": [["Ba", "8g", 0.2567, 0.2567, 0.2567], ["In", "3c", 0, 0.5, 0.5]]}}, "values": {"formation_energy_eV_per_atom": -0.295, "energy_above_hull_meV_per_atom": 87, "cohesive_energy_eV_per_atom": 2.43, "band_gap_eV": 0.0, "states_at_fermi_level_per_eV_per_atom": 0.62, "unenhanced_sommerfeld_coefficient_mJ_per_K2_per_mol_of_atoms": 1.47, "density_g_per_cm3": 3.97, "volume_Å3_per_atom": 54.9, "magnetic_order": "none", "dimensions_of_bonding": 3, "is_polar": false, "nearest_neighbours_Å": {"Ba–In": 3.63}, "neighbours": {"Ba": "3 In at 3.63 Å and 6 Ba (3 at 4.11 and 3 at 4.34 Å)", "In": "8 Ba at 3.63 Å [cube]"}, "lowest_mixture_of_other_formulas": [{"formula": "Ba28In11", "space_group": "Imm2", "share_of_atoms": 0.967, "formation_energy_eV_per_atom": -0.395, "structure_is_by_analogy": true}, {"formula": "Ba", "share_of_atoms": 0.033}], "energy_above_that_mixture_meV_per_atom": 87}, "notes_on_the_results": {"notes": ["Another structure of this formula, one built by analogy with a form of Ca₈In₃, in space group P-1, lies 79 meV per atom below the crystal. That structure has a formation energy of −0.375 eV per atom and 45.9 Å³ per atom, and is listed with 22 atoms in its primitive cell. On its own mesh of k-points, that structure's gap is zero in r²SCAN.", "Weak moments appear on a coarse mesh of k-points, but the finest leaves only a net 0.09 μB in its cell of 11 atoms, which counts as a trace."]}, "run_times": {"relaxation_and_ground_state": ["The learned potential PET-MAD, first guess at the structure, which DFT may not use (11 atoms): 16 s on 4 vCPUs (AMD EPYC).", "r²SCAN single point, 5 runs (11 atoms): from 12 s (54 k-points, light settings) to 38 s (54 k-points, spin-polarised, light settings) on 4 vCPUs (Intel Xeon), summing to 2.3 min.", "r²SCAN relaxation, 4 runs (11 atoms, spin-polarised): from 32 s to 38 s (both of those: 256 k-points, 3 steps) on 16 vCPUs (Intel Xeon), summing to 2.4 min.", "r²SCAN single point with band energies (11 atoms, 5×5×5 k-mesh, bands at 36 k-points): 10 s on 16 vCPUs (Intel Xeon).", "Together these used 51 vCPU-minutes."]}}